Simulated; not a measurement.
{"formula": "Ba5SrAu4", "space_group": "C2/m", "property": "relaxed structure and formation energy", "method": {"name": "r²SCAN", "program": "dft", "known_error": "On alloys and other crystals with few anions or none in our tests, it missed measured formation enthalpies by 0.05 eV per atom and volumes by 1.5% on average. Its competing phases and elements may have used any of our builds. Put on one zero, their energies agreed within 0.13 meV per atom in nine of ten, but about one magnetic run in fifty ended in another state."}, "notes": ["A learned potential took the relaxation's first steps, and DFT finished it. No distortion of lower symmetry was looked for, except any that an order of spins or orbitals brings, so the crystal may be unstable against one.", "The values with spin–orbit coupling rest on a further run, with no atom moved. All the others leave it out.", "The hull is built from a list of measured and predicted phases of these elements, in the same method. Most of those were relaxed by a learned potential and then loosely by DFT, which in a few left the potential's cell as it was.", "In our tests the cohesive energies of 22 transition metals missed by 0.4 eV per atom on average, and a compound carries its elements' errors in proportion.", "The states at the Fermi level are averaged over about 0.1 eV.", "A label such as Ba1 counts that element's sites, in the structure's order.", "The formation energy is relative to bcc Ba, fcc Sr (ferromagnetic in r²SCAN, unlike the real metal; the moments lower that metal by about 8 meV per Sr atom) and fcc Au.", "Our list of phases has no other structure of this formula, so none was compared."], "values": {"formation_energy_eV_per_atom": -0.636, "energy_above_hull_meV_per_atom": 29, "cohesive_energy_eV_per_atom": 3.2, "band_gap_eV": 0.0, "states_at_fermi_level_per_eV_per_atom": 0.65, "unenhanced_sommerfeld_coefficient_mJ_per_K2_per_mol_of_atoms": 1.54, "density_g_per_cm3": 6.0, "volume_Å3_per_atom": 43.22, "magnetic_order": "none", "formation_energy_with_spin_orbit_eV_per_atom": -0.629, "band_gap_with_spin_orbit_eV": 0.0, "states_at_fermi_level_with_spin_orbit_per_eV_per_atom": 0.66, "dimensions_of_bonding": 3, "is_polar": false, "nearest_neighbours_Å": {"Ba–Au": 3.22, "Sr–Au": 3.27}, "neighbours": {"Ba1": "4 Au at 3.34 Å [square]", "Ba2": "4 Au (2 at 3.25, 1 at 3.26 and 1 at 3.32 Å)", "Ba3": "3 Au at 3.22 Å", "Sr": "6 Au (2 at 3.27 and 4 at 3.28 Å) [octahedron]", "Au1": "5 Ba (2 at 3.22, 2 at 3.25 and 1 at 3.32 Å) and 1 Sr at 3.27 Å", "Au2": "4 Ba (1 at 3.22, 1 at 3.26 and 2 at 3.34 Å) and 2 Sr at 3.28 Å"}, "lowest_mixture_of_other_formulas": [{"formula": "Ba3Au2", "space_group": "R-3", "share_of_atoms": 0.591, "formation_energy_eV_per_atom": -0.657, "structure_is_from": "the Materials Project"}, {"formula": "Ba2Sr3Au4", "space_group": "P2_1/c", "share_of_atoms": 0.245, "formation_energy_eV_per_atom": -0.75, "structure_is_from": "Alexandria"}, {"formula": "Ba5SrAu3", "space_group": "P2/m", "share_of_atoms": 0.164, "formation_energy_eV_per_atom": -0.569, "structure_is_from": "Alexandria"}], "energy_above_that_mixture_meV_per_atom": 29}, "structure": {"cell": {"a": 20.308, "b": 4.69, "c": 9.349, "beta": 103.89}, "sites": [["Ba", "2a", 0, 0, 0], ["Ba", "4i", 0.3339, 0, 0.6511], ["Ba", "4i", 0.3374, 0, 0.1766], ["Sr", "2c", 0, 0, 0.5], ["Au", "4i", 0.1658, 0, 0.5898], ["Au", "4i", 0.4994, 0, 0.7449]], "relaxed_in": "r²SCAN", "before_relaxation": {"source": "a calculated one from the Alexandria database", "space_group": "C2/m", "cell": {"a": 20.466, "b": 4.739, "c": 9.364, "beta": 104.12}, "sites": [["Ba", "2a", 0, 0, 0], ["Ba", "4i", 0.3338, 0, 0.6515], ["Ba", "4i", 0.3364, 0, 0.1719], ["Sr", "2c", 0, 0, 0.5], ["Au", "4i", 0.1661, 0, 0.5923], ["Au", "4i", 0.4999, 0, 0.7449]]}}, "notes_on_the_results": {"notes": ["The relaxed crystal is itself among the listed phases, one from Alexandria.", "No lower state came from starting with parallel or opposed spins."]}, "run_times": {"relaxation_and_ground_state": ["The learned potential PET-MAD, first guess at the structure, which DFT may not use (10 atoms): 10 s on 4 vCPUs (AMD EPYC).", "r²SCAN single point, 2 runs (10 atoms): 16 s (96 k-points, light settings) and 33 s (24 k-points, spin-polarised) on 4 vCPUs (AMD EPYC).", "r²SCAN single point, 8 runs (spin-polarised, light settings): from 12 s (10 atoms, 96 k-points) to 34 s (20 atoms, 48 k-points) on 16 vCPUs (AMD EPYC), summing to 2.4 min.", "r²SCAN relaxation, 2 runs (10 atoms): 17 s (240 k-points, 2 steps) and 19 s (96 k-points, 5 steps) on 16 vCPUs (AMD EPYC).", "r²SCAN single point with band energies (10 atoms, 120 k-points, bands at 178 k-points): 27 s on 16 vCPUs (AMD EPYC).", "r²SCAN single point with density of states (10 atoms, 48 k-points, 384-point k-mesh for the density of states): 15 s on 16 vCPUs (AMD EPYC).", "r²SCAN+SOC single point with density of states (10 atoms, 48 k-points, 384-point k-mesh for the density of states): 60 s on 16 vCPUs (AMD EPYC).", "Together these used 79 vCPU-minutes."]}}